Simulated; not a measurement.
{"film": "amorphous In₂O₃", "defect": "one F in place of an O", "series": "F atoms in place of O in amorphous In₂O₃, from site to site", "method": "Plane-wave PAW DFT in our DFT code, at the one k-point (¼, ¼, ¼) and at the film's own fixed lattice. r²SCAN found the structures, with the middle of a smooth cutoff at 330 eV in the searches and then at 540 eV. HSE06, DD-PBE0 and HISS are single points at those structures, at 510 eV. DD-PBE0 has 1/ε∞ = 0.243 of exact exchange, by the film's calculated ε∞, and HISS is a double range-separated hybrid. An even number of electrons was relaxed without spin, and then tested for a lower magnetic state in r²SCAN, but not in the hybrids. \"HSE06, relaxed\" is no single point, but has each structure converged again in HSE06. At each charge DFT relaxed starting structures about the site. Where a first round of those gave a form of the wanted sort, with an even number of electrons, a learned potential proposed more. The lowest form of that sort was taken, which needn't be the lowest in the cell. Where hops were searched, it then settled, step by step, into any lower minimum that it reaches with its charge kept, either over less than 0.2 eV or, if that minimum is no hop away, by a way no higher than its lowest hop. The film wasn't annealed about it. At +1 it's the ion F⁻ at the chosen O's site, or within 2.5 Å of it. At −1, r²SCAN searched for a form that traps two further electrons on metals, of which one lies within 4.2 Å of that site or of the ion. Where there is none, or the level (+1/−1) lies over the conduction edge, it's a shallow donor as far as this search shows, and any such trap is at most metastable. Its starts had the ion at or beside its site, so that form and level are for an ion that has had no time to diffuse away. Parting into a neutral vacancy and a distant ion is often lower, and is estimated apart, where both were calculated. That adds the vacancy's formation energy to that of the added ion that is its cell's lowest in r²SCAN, with no interaction or barrier. Charge 0 wasn't searched, since all three traps of one electron that we tested gave it to the band in a larger cell. A formation energy has the Fermi level at the same method's conduction edge, counts F from ½F₂ and O from ½O₂ at rest, and has Kumagai and Oba's correction for a charge's images. A level (q/q′) is the Fermi level at which those charges' lowest forms tie. Unless they say otherwise, levels are counted from the same method's conduction edge in the perfect cell, with its atoms at rest, so a positive one is in the band. The valence edge is that cell's highest filled level, and a level under it means that the holes would rather be in the band. Two charges' forms may lie at different places, and what is calculated from both then includes the energy of that move. The edges are from a 2×2×2 mesh through Γ. Electrons that spread over more than a quarter of the atoms are the band's, and give no value. Atoms' charges and spins, lengths and harmonic wavenumbers are r²SCAN's, the last with all but the defect's own atoms held. A free energy adds the ideal gases, those atoms' modes and an O₂'s spin states, less the chosen O's three modes for each O of the film that those atoms include or replace, and no other change in the film's vibrations or edges. To see whether the glass itself had relaxed, each of r²SCAN's forms was undone and relaxed, which can miss a gain. A form one hop away wasn't, and may include one. It's the end of a hop that was recorded, and others may end lower. In, Ga and Zn count as bonded to O, F or N within 2.65, 2.35 and 2.5 Å, and to Cl within 0.35 more. Two anions are bonded within 2.1 Å, or 2.3 with Cl. A metal's count of O leaves out an added O₂. Its bond to O is broken or made if it passes that length by 0.15 Å on both sides. Coordinates are in Å from the middle of the defect's anions, or from the O that has most of a lone hole, as are a form's distances to the chosen site and to other forms. The film's change leaves out any atom that is added or taken out, with its bonds.", "film's_making": "The film is modelled by 7 cubic, periodic and stoichiometric cells of 180 atoms, with no surface and no hydrogen of their own. A learned potential cooled each from a melt, at 30 K/ps from 1,900 to 700 K, at no pressure. Most compositions were cooled more slowly, but those like this one then tend to crystallise. 5 more of this film's cells were dropped for beginning to crystallise. r²SCAN relaxed the cells to zero pressure, though a cube keeps a shear stress of about 1 GPa, and aged them: it put a vacancy (neutral, and +2) or a proton at each O, or a hydride beside each metal atom, relaxed, undid that and relaxed again, and kept any form that was over 0.04 eV lower with no O–O or metal–metal bond. A wider search can still find lower ones. A sputtered or ALD film isn't made so, and its structure may differ.", "known_errors": "At 30 sites of ten such defects in three compositions, r²SCAN's search was repeated with up to twice the starts and other random shakes. Of their 55 forms, 51 kept their energy within 0.05 eV. The other four differed by 0.3 to 0.5 eV (20 to 35% of r²SCAN's mean gap), two each way, so a search can miss a lower form. The two that fell were among the five traps beside F or Cl, so the level (+1/−1) may well be too high, there by 0.15 eV. In cells four times as large, relaxed again in r²SCAN at the lower cutoff and with no new search, 55 formation energies moved by 0.13 eV, and 39 levels by 0.12 (root mean squares; both about 9% of that gap). Those of charged added O, of two holes and of two trapped electrons moved by up to 0.5. At the same structures, 16 r²SCAN levels differed in VASP by 0.04 eV, and 47 formation energies by 0.08 (root mean squares; 3 and 6% of that gap). From each method's conduction edge, 27 two-electron levels of added O, and of N, F or Cl in an O's place, lay on average 0.60 eV higher in r²SCAN than in the RPA with G₀W₀'s edge, and 0.42 higher in HSE06 (20 and 14% of G₀W₀'s gap). DD-PBE0's and HISS's differed from the RPA's by 2 and 4% of it (root mean squares).", "lab_check": "No energy or level of this defect in an amorphous film was compared with a measurement, so those and their trends with composition are unchecked. In crystals, the enthalpies of making ZnF₂ and GaF₃ from their metals' oxides and F₂, with O₂ given off, were compared with measured ones, at 298 K and with r²SCAN's harmonic modes. HSE06's were 2.5% off (0.05 eV for each F; a root mean square), within our bar of 0.2 eV, r²SCAN's and DD-PBE0's 3%, and HISS's 6%. In crystalline In₂O₃ and ZnO, r²SCAN's search found no form that traps further electrons. That agrees with measured films of In₂O₃ and (Mg,Zn)O, in which F is a shallow donor, though most of their F gives no carrier. HSE06's gap of amorphous InGaZnO₄ is 21% under measured ones, and DD-PBE0's and HISS's are 8 to 9% over.", "cell": {"atoms": "In72 O108", "side_Å": 13.43, "film's_density_g/cm³": 6.77}, "site": "cell 5, site 174 (In3), an O that was chosen at random, apart from its cell's others", "that_O_in_the_perfect_film": {"its_metals_(and_how_many_O_each_has)": "In at 2.09 Å (5 O), In at 2.14 Å (6 O), In at 2.17 Å (6 O)", "Bader_charge_e": -1.28, "electron's_potential_energy_over_the_mean_at_O_eV": 0.28, "atoms_within_3.5_Å_of_it_xyz": "O 0.00 0.00 0.00; In 0.58 -1.92 0.58; In -1.13 0.24 -1.80; In 1.73 1.29 -0.24; O 0.36 1.97 -1.77; O -1.77 1.61 1.58; O -0.68 -2.65 -1.15; O 0.65 -1.23 2.69; O 2.11 -2.15 -0.84; O 3.00 0.05 1.01; In -0.97 3.01 0.12; In -0.78 0.59 3.03; O 1.03 3.01 0.84; O 0.27 -0.54 -3.28; O -3.07 -0.61 -1.30; O -2.50 2.12 -1.05; In -3.34 0.71 0.48"}, "cell's_gap_eV": {"r²SCAN": 1.09, "HSE06": 1.99, "DD-PBE0": 2.61, "HISS": 2.88, "HSE06, relaxed": 2.06}, "calculated_static_permittivity_in_the_correction": 15.9, "charges": [{"charge": "+1", "starting_structures": "24", "it_is": "a fluoride ion", "its_anions": [{"atom": "F", "its_metals_(and_how_many_O_each_has)": "In at 2.17 Å (4 O), In at 2.26 Å (5 O), In at 2.28 Å (5 O)", "Bader_charge_e": -0.8}], "from_the_chosen_site_Å": 0.26, "film's_change": {"furthest_move": "O by 0.46 Å"}, "atoms_within_3.5_Å_xyz": "F 0.00 0.00 0.00; In 0.52 -1.95 0.80; In 1.67 1.52 -0.10; In -1.39 0.50 -1.74; O 0.15 2.08 -1.52; O -1.71 1.44 1.46; O -0.80 -2.48 -0.87; O 1.98 -2.05 -0.67; O 0.49 -1.11 2.77; O 2.81 0.19 1.15; O 0.05 -0.37 -3.10; O 2.68 0.68 -1.83; In -1.13 3.14 0.27; O 0.86 3.10 1.04; In 0.73 -2.32 -2.34; In -0.98 0.73 3.20; O -3.22 -0.47 -1.19", "its_own_atoms'_wavenumbers_cm⁻¹": [392, 259, 217], "formation_energy_eV": {"r²SCAN": -2.04, "HSE06": -1.95, "DD-PBE0": -1.67, "HISS": -1.67, "HSE06, relaxed": -1.86}, "of_which_the_images'_correction_in_r²SCAN_eV": 0.08, "to_add_for_a_free_energy_eV": {"against": "1 bar of F₂ and 0.2 bar of O₂", "100 °C": -0.06, "250 °C": -0.08, "400 °C": -0.11}}, {"charge": "−1", "starting_structures": "35, of which 35 shared their charge with a band, or had no bond to hold it", "no_form": "r²SCAN found none here, and the hybrids weren't tried."}], "levels_from_the_conduction_edge_eV": "None was found: in r²SCAN no form kept further electrons at the defect, so there it's probably a shallow donor.", "formation_energy_of_this_site's_bare_vacancy,_before_any_settling_elsewhere,_by_charge_eV": {"+2": {"r²SCAN": 1.22, "HSE06": 1.17, "DD-PBE0": 1.74, "HISS": 2.16, "HSE06, relaxed": 1.3}}, "energy_of_filling_it_from_½F₂,_with_electrons_at_the_conduction_edge_eV": {"from charge +2 to +1": {"r²SCAN": -3.27, "HSE06": -3.12, "DD-PBE0": -3.41, "HISS": -3.83, "HSE06, relaxed": -3.16}}, "repeats": [{"method": "r²SCAN in VASP 6.6.1, with its usual PAW potentials (In_d, Ga_d, Zn, O and F), at 600 eV and at the same k-point and structures. Where a filled level lies within 0.5 eV of the conduction edge, the lower of a singlet and a triplet is taken. A charged cell's PBEsol start warns of BRMIX, as it begins from neutral atoms. The gases, the alignment, the gap and the edge are VASP's own, the last two from a run at Γ alone.", "cell's_gap_eV": 1.08, "formation_energy_by_charge_eV": {"+1": -1.96}}], "note_on_the_runs": "A run of rough relaxations has up to four, with the time of all and the steps of the longest.", "run_times": ["rough r²SCAN relaxations of a search, in our DFT code, 18 runs (180 atoms): 186 to 1,722 s each on 4 vCPUs (AMD EPYC, Intel Xeon).", "relaxations with a learned potential, and not DFT (180 atoms): 8 s on one shared H100.", "r²SCAN relaxation and single point, in our DFT code (180 atoms): 561 s on 8 vCPUs (Intel Xeon).", "single points in HSE06, DD-PBE0, HISS, with the search for lower states, in our DFT code (180 atoms): 63 s on one H100.", "HSE06 relaxation and single point, in our DFT code (180 atoms): 33 s on one H100.", "r²SCAN force constants by finite differences, in our DFT code, 2 runs (180 atoms): 247 to 316 s each on 8 vCPUs (AMD EPYC).", "the molecule F₂ in each method, with its modes, in our DFT code (2 atoms): 136 s on 8 vCPUs (AMD EPYC).", "the molecule O₂ in each method, in our DFT code (2 atoms): 53 s on one H200.", "rough r²SCAN relaxations of a search, in our DFT code (180 atoms): 38 s on 8 vCPUs (AMD EPYC).", "r²SCAN relaxation and single point, in our DFT code (180 atoms): 15 s on one H200.", "single points in HSE06, DD-PBE0, HISS, with the search for lower states, in our DFT code (180 atoms): 36 s on one H200.", "HSE06 relaxation and single point, in our DFT code (180 atoms): 24 s on one H200.", "single points in r²SCAN, HSE06, DD-PBE0, HISS, with the search for lower states, in our DFT code (180 atoms): 147 s on one H200.", "single points in HSE06, with the search for lower states, in our DFT code (180 atoms): 46 s on one H200."]}